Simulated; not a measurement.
{"formula": "LaMgPd2Ga", "space_group": "I-4m2", "property": "relaxed structure and formation energy", "method": {"name": "r²SCAN", "program": "dft", "known_error": "On alloys and other crystals with few anions or none in our tests, it missed measured formation enthalpies by 0.05 eV per atom and volumes by 1.5% on average. Its competing phases and elements may have used any of our builds. Put on one zero, their energies agreed within 0.13 meV per atom in nine of ten, but about one magnetic run in fifty ended in another state."}, "notes": ["A learned potential took the relaxation's first steps, and DFT finished it. No distortion of lower symmetry was looked for, except any that an order of spins or orbitals brings, so the crystal may be unstable against one.", "The hull is built from a list of measured and predicted phases of these elements, in the same method. Most of those were relaxed by a learned potential and then loosely by DFT, which in a few left the potential's cell as it was.", "In our tests the cohesive energies of 22 transition metals missed by 0.4 eV per atom on average, and a compound carries its elements' errors in proportion.", "The states at the Fermi level are averaged over about 0.1 eV.", "Our list of phases has no other structure of this formula, so none was compared."], "values": {"formation_energy_eV_per_atom": -0.747, "energy_above_hull_meV_per_atom": 74, "cohesive_energy_eV_per_atom": 4.08, "band_gap_eV": 0.0, "states_at_fermi_level_per_eV_per_atom": 0.54, "unenhanced_sommerfeld_coefficient_mJ_per_K2_per_mol_of_atoms": 1.27, "density_g_per_cm3": 7.24, "volume_Å3_per_atom": 20.45, "magnetic_order": "none", "dimensions_of_bonding": 3, "is_polar": false, "nearest_neighbours_Å": {"Mg–Pd": 2.62, "Pd–Ga": 2.62, "La–Pd": 3.24}, "neighbours": {"La": "8 Pd at 3.24 Å, 4 Mg at 3.62 Å and 4 Ga at 3.62 Å", "Mg": "4 Pd at 2.62 Å, 4 Ga at 2.94 Å and 4 La at 3.62 Å", "Pd": "2 Mg at 2.62 Å, 2 Ga at 2.62 Å, 1 Pd at 2.73 Å and 4 La at 3.24 Å", "Ga": "4 Pd at 2.62 Å, 4 Mg at 2.94 Å and 4 La at 3.62 Å"}, "lowest_mixture_of_other_formulas": [{"formula": "LaPdGa", "space_group": "Pnma", "share_of_atoms": 0.6, "formation_energy_eV_per_atom": -0.89, "structure_is_by_analogy": true}, {"formula": "MgPd", "space_group": "Pm-3m", "share_of_atoms": 0.4, "formation_energy_eV_per_atom": -0.717, "structure_is_from": "the Materials Project"}], "energy_above_that_mixture_meV_per_atom": 74}, "structure": {"cell": {"a": 4.154, "c": 11.853}, "sites": [["La", "2a", 0, 0, 0], ["Mg", "2c", 0, 0.5, 0.25], ["Pd", "4e", 0, 0, 0.3849], ["Ga", "2d", 0, 0.5, 0.75]], "relaxed_in": "r²SCAN", "before_relaxation": {"source": "a calculated one from the Alexandria database", "space_group": "I-4m2", "cell": {"a": 4.195, "c": 11.844}, "sites": [["La", "2a", 0, 0, 0], ["Mg", "2c", 0, 0.5, 0.25], ["Pd", "4e", 0, 0, 0.3849], ["Ga", "2d", 0, 0.5, 0.75]]}}, "notes_on_the_results": {"notes": ["The formation energy is relative to double hcp La, hcp Mg, fcc Pd (ferromagnetic in r²SCAN, unlike the real metal; the moments lower that metal by about 10 meV per Pd atom) and α-Ga.", "No lower state came from starting with parallel or opposed spins."]}, "run_times": {"relaxation_and_ground_state": ["The learned potential PET-MAD, first guess at the structure, which DFT may not use (5 atoms): 11 s on 4 vCPUs (Intel Xeon).", "r²SCAN single point, 8 runs: from 4 s (5 atoms, 288 k-points, light settings) to 24 s (10 atoms, 144 k-points, spin-polarised, light settings) on 4 vCPUs (AMD EPYC), summing to 88 s.", "r²SCAN single point (10 atoms, 144 k-points, spin-polarised, light settings): 10 s on 16 vCPUs (AMD EPYC).", "r²SCAN relaxation, 2 runs (5 atoms): 12 s (400 k-points, 5 steps) and 16 s (864 k-points, 4 steps) on 4 vCPUs (AMD EPYC).", "r²SCAN single point with band energies (5 atoms, 512 k-points, bands at 187 k-points): 19 s on 4 vCPUs (AMD EPYC).", "Together these used 12 vCPU-minutes."]}}